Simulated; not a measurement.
{"formula": "MgTe", "space_group": "P6_3/mmc", "property": "point defect", "of": {"defect": "Te vacancy"}, "method": {"name": "HSE06 supercell at one k-point, with the atoms held where r²SCAN+rVV10 left them after a search in PBEsol, and corrected for its size", "program": "VASP 6.6.1, with our DFT code for the band gap and the permittivities, and pydefect 0.10.1 for the correction", "known_error": "Seven anion vacancies' levels were 0.5 eV from measured ones on average."}, "notes": ["Charges from +2 to 0 were calculated, in a supercell of 48 atoms whose images lie 10.8 Å apart. There, at one mean-value k-point, away from Γ, VASP relaxed seven defect structures with PBEsol, and then, with r²SCAN+rVV10, the best at each charge that the defect held. A relaxation stops, often at its first step in the second functional, once it is predicted to gain under 4 meV more in the first or 8 meV in the second, and that gain is counted. One that runs out of steps may have up to 50 meV left. The size correction (after Kumagai and Oba) uses a static permittivity of 16.5 to 19.9 by axis.", "The remaining notes are on the crystal's structure and ground state.", "The gap in r²SCAN+rVV10 is typically 20 to 30% too narrow, by our tests.", "With spin–orbit coupling a gap in r²SCAN+rVV10 is usually too narrow, so it needn't be nearer the real one than the gap without."], "caution": "Some of these results are doubtful; see the notes after them.", "structure": {"cell": {"a": 4.191, "c": 6.839}, "sites": [["Mg", "2a", 0, 0, 0], ["Te", "2c", "1/3", "2/3", 0.25]], "relaxed_in": "r²SCAN+rVV10", "starting_structure": "a calculated one from the Open Quantum Materials Database"}, "values": {"host_band_gap_eV": 1.51, "stable_charges": [2, 1, 0], "further_charges_may_be_stable": true, "transition_levels": [{"charges": "+2/+1", "above_valence_band_eV": 1.42, "below_conduction_band_eV": 0.09}, {"charges": "+1/0", "above_valence_band_eV": null, "below_conduction_band_eV": null}]}, "ground_state": {"method": "r²SCAN+rVV10", "program": "our DFT code", "energy_above_hull_meV_per_atom": 23, "magnetic_order": "none"}, "notes_on_the_results": {"notes": ["VASP then ran HSE06 on three of the defect's structures and on the perfect cell, with the atoms held. Those are the states that were stable in r²SCAN or might become so, and the hybrid hasn't tested any other charge. The valence-band top is the perfect cell's highest level, moved by r²SCAN's step from its k-point to the true top, and the gap of 1.5 eV is HSE06's by our DFT code. These values leave out spin–orbit coupling, which narrows the ground state's gap by 0.25 eV.", "As the Fermi level rises through the gap, the defect's charge goes from +2 to +1, then 0. (+2/+1) lies 1.42 eV above the valence-band top and 0.09 eV below the conduction-band bottom. (+1/0) isn't settled: at a charge of 0, a further electron may well be held like the one before it, but this method can't show by how much. It isn't known whether the defect can turn negative.", "Counting from the valence-band top, the study from r²SCAN+rVV10's energies, in the same gap, has (+2/+1) at 1.38 eV; (+1/0) not settled.", "At a charge of +2, its 6 nearest Mg (at first 2.96 Å away) move about 0.2 Å outwards. At a charge of +1, with one unpaired electron, its 6 nearest Mg (at first 2.96 Å away) move about 0.05 Å outwards.", "These further numbers aren't settled. By HSE06's own states, at +2, +1 and 0, (+1/0) lies 0.10 eV inside the conduction band.", "The remaining notes are on the crystal's structure and ground state.", "The crystal lies 23 meV per atom above another structure of this formula, a measured one (COD 1538744) in space group P6_3mc."]}, "run_times": {"this_property": ["Our DFT code, r²SCAN single point, 2 runs (4 atoms): 4 s (144 k-points) and 6 s (486 k-points) on 4 vCPUs (AMD EPYC).", "Our DFT code, r²SCAN single point with band energies, 3 runs (4 atoms): from 3 s (144 k-points, bands at 21 k-points) to 7 s (144 k-points, bands at 65 k-points) on 4 vCPUs (AMD EPYC), summing to 15 s.", "Our DFT code, HSE06 single point with band energies (4 atoms, 196 k-points, bands at 2 k-points): 23 s on 16 vCPUs (AMD EPYC).", "Our DFT code, r²SCAN DFPT Γ-point phonons, permittivity and Born charges with their ground state (4 atoms, 196 k-points, 600-point k-mesh for the density and further k-points of its own for the field's response): 49 s on 4 vCPUs (AMD EPYC).", "pydefect, finite-size charge corrections, 8 runs: 2 to 3 s each on 4 vCPUs (AMD EPYC), summing to 17 s.", "Its runs, timed or not, include those on the perfect crystal, and the semilocal search for the defect's structures."]}}